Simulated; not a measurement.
{"formula": "AgCuTiTe3", "space_group": "C2/m", "property": "spin–orbit splittings at the band edges", "method": {"name": "r²SCAN with spin–orbit coupling", "program": "dft", "known_error": "In our tests on 11 semiconductors with no atom heavier than tellurium, r²SCAN's split-off energies were typically 5% under the measured ones (in Carrier and Wei, arXiv:cond-mat/0403409), while its gaps are usually too narrow, and its spin splittings have had only one test against measurement (Sakano et al., arXiv:1205.3005)."}, "notes": ["The bands, and so the gap, were made self-consistent with spin–orbit coupling, with no atom moved.", "The crystal has an inversion, which with time reversal keeps every level twofold, so no band's spins are split.", "Coordinates of k are in the reciprocal axes of the conventional cell.", "The remaining notes are on the crystal's structure and ground state.", "r²SCAN+rVV10 puts Cu's and Ag's filled d levels too high, so such a compound's gap is typically 0.6 to 1.1 eV too narrow, and can close."], "structure": {"cell": {"a": 20.489, "b": 4.057, "c": 7.108, "beta": 94.46}, "sites": [["Ag", "4i", 0.0394, 0, 0.172], ["Cu", "4i", 0.283, 0, 0.5709], ["Ti", "4i", 0.3513, 0, 0.9276], ["Te", "4i", 0.0981, 0, 0.8376], ["Te", "4i", 0.2461, 0, 0.2107], ["Te", "4i", 0.4094, 0, 0.606]], "relaxed_in": "r²SCAN+rVV10", "starting_structure": "a calculated one, made by putting other elements into a structure from the Materials Project or the Crystallography Open Database and relaxing it with the learned potential PET-OMat"}, "values": {"r²SCAN_gap_without_the_coupling_eV": 0.15, "r²SCAN_gap_with_the_coupling_eV": 0.11, "valence_top_at": "Γ", "conduction_bottom_at": "near k = (0.33, 0, 0.25)", "valence_spin_splitting_meV": 0, "valence_spin_splitting_coefficient_α_eV_Å": 0, "conduction_spin_splitting_meV": 0, "conduction_spin_splitting_coefficient_α_eV_Å": 0}, "ground_state": {"method": "r²SCAN+rVV10", "program": "dft", "energy_above_hull_meV_per_atom": 37, "magnetic_order": "none"}, "notes_on_the_results": {"notes": ["Without the coupling, neither edge is a threefold level that lies clear of the other bands, so no split-off energy is given."]}, "run_times": {"this_property": ["r²SCAN single point, 2 runs (12 atoms): 17 s (36 k-points) and 23 s (144 k-points) on 4 vCPUs.", "r²SCAN single point with band energies, 5 runs (12 atoms, 100 k-points): from 22 s (bands at 55 k-points) to 38 s (bands at 131 k-points) on 4 vCPUs, summing to 2.5 min.", "r²SCAN+SOC single point with band energies (12 atoms, 60 k-points, with a search for the band edges over many further k-points): 24 s on 16 vCPUs (AMD EPYC).", "Together these used 19 vCPU-minutes."]}}